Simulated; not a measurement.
{"formula": "CrCo2Ru", "space_group": "P4/mmm", "property": "magnetic ordering temperature, exchange couplings and magnons", "method": {"name": "r²SCAN linear response, with a classical Monte Carlo", "program": "The DFT code and UppASD 6.0.2"}, "notes": ["The spins are turned slightly, with all the electrons free to relax, and the energy is mapped on E = −Σ J e·e over pairs of unit vectors, so a positive J favours parallel spins.", "In a ferrimagnet the Curie–Weiss temperature describes only the susceptibility far above the transition, and says little about the transition itself.", "The Curie–Weiss temperature is much rougher than an ordering temperature, and can have the wrong sign where couplings compete.", "A coupling's neighbours are the number of such pairs that an atom of its first site has, on average.", "The remaining notes are on the crystal's structure and ground state.", "r²SCAN puts the magnetic metals Cr, Fe and Co too low in energy beside many of their compounds, so one that has been made can seem unstable, most of all where that element is among its competing phases.", "r²SCAN can give a metal moments that are too large, or that the real one lacks, and can choose the wrong order."], "caution": "Some of these results are doubtful; see the notes after them.", "structure": {"cell": {"a": 3.603, "c": 3.763}, "sites": [["Cr", "1a", 0, 0, 0], ["Co", "2e", 0, 0.5, 0.5], ["Ru", "1c", 0.5, 0.5, 0]], "relaxed_in": "r²SCAN", "starting_structure": "a calculated one from the Alexandria database"}, "values": {"curie_temperature_K": 1730, "mean_field_temperature_K": 2030, "curie_weiss_temperature_K": -394, "model_keeps_the_order": true, "magnon_bandwidth_meV": 660, "spin_wave_stiffness_meV_Å2": 3540, "exchange_stiffness_pJ_per_m": 45, "mean_spins_with_what_they_induce_μB": {"Cr": 2.42, "Co": 1.99}, "chief_couplings": [{"pair": "Co–Co", "distance_Å": 2.55, "neighbours": 4, "spins": "parallel", "J_meV": 34.6}, {"pair": "Co–Co", "distance_Å": 3.6, "neighbours": 2, "spins": "parallel", "J_meV": 3.4}, {"pair": "Co–Co", "distance_Å": 3.6, "neighbours": 2, "spins": "parallel", "J_meV": -0.5}, {"pair": "Co–Co", "distance_Å": 3.76, "neighbours": 2, "spins": "parallel", "J_meV": 11.7}, {"pair": "Co–Co", "distance_Å": 4.54, "neighbours": 8, "spins": "parallel", "J_meV": 4.3}, {"pair": "Cr–Co", "distance_Å": 2.6, "neighbours": 8, "spins": "opposed", "J_meV": -36.0}, {"pair": "Cr–Co", "distance_Å": 4.45, "neighbours": 16, "spins": "opposed", "J_meV": -10.0}, {"pair": "Cr–Cr", "distance_Å": 3.6, "neighbours": 4, "spins": "parallel", "J_meV": 9.4}, {"pair": "Cr–Cr", "distance_Å": 3.76, "neighbours": 2, "spins": "parallel", "J_meV": 12.8}, {"pair": "Cr–Cr", "distance_Å": 5.1, "neighbours": 4, "spins": "parallel", "J_meV": 24.7}, {"pair": "Cr–Cr", "distance_Å": 5.21, "neighbours": 8, "spins": "parallel", "J_meV": 12.2}, {"pair": "Cr–Cr", "distance_Å": 6.33, "neighbours": 8, "spins": "parallel", "J_meV": -3.5}]}, "ground_state": {"method": "r²SCAN", "program": "dft", "energy_above_hull_meV_per_atom": 97, "magnetic_order": "ferrimagnetic"}, "notes_on_the_results": {"notes": ["In this calculation it is a metal. The moment on Ru (1.06 μB) counts as induced, and not as a spin. Induced moments are by Hirshfeld's partitioning.", "All of one atom's couplings add up to: Cr +646, Co +443 meV. In such a sum each counts as positive where it favours this order. The model fades them out between 12 and 24 Å, and each sum is of the faded ones, though the chief couplings are given whole. In the model, parallel spins lie 298 meV per spin above this order, with the structure held.", "In the model this order is stable against every small turn, so no spiral, canting or other order lies lower.", "The magnons are from linear spin-wave theory without anisotropy. The higher magnons would be broadened by the electrons' spin flips.", "The response is on a k-mesh of 2,000 points, with a smearing of 0.1 eV.", "A metal's distant couplings converge slowly. In our test on 142 metals of up to 16 atoms, by the force theorem, a k-mesh 1.5 times as fine, with the couplings faded out by 36 Å, changed the mean-field temperature by a median 1%. It changed those stiffnesses and magnon speeds that we would give as values by a median 3%, and one in ten by over 14%, and it reversed the order's stability against small turns in 9 of the metals.", "The remaining notes are on the crystal's structure and ground state.", "The ground state leaves out spin–orbit coupling, which is strong on Ru, and can change or remove the moments, and with them the order and any gap."]}, "run_times": {"this_property": ["r²SCAN single point (4 atoms, 288 k-points, spin-polarised, light settings): 7 s on 4 vCPUs (Intel Xeon).", "r²SCAN single point with exchange couplings (4 atoms, 2,000 k-points, spin-polarised): 9.9 min on 4 vCPUs (Intel Xeon).", "UppASD, classical Heisenberg Monte Carlo temperature scan with the model's ground state and spin waves (3 spins and 5,402 couplings per cell, supercells of some thousands of spins): 11 min on 4 vCPUs (AMD EPYC).", "Together these used 84 vCPU-minutes."]}}